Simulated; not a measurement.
{"formula": "Zn2VO4", "space_group": "P4_122", "property": "altermagnetism and spin splitting", "method": {"name": "r²SCAN+U (U = 1 eV on V)", "program": "dft", "known_error": "Its classing of a given order agreed with a second analysis for all 137 antiferromagnets in our tests, and r²SCAN overstated the largest splitting by 40% in the one metal that we set against photoemission (Yang et al., arXiv:2405.12575)."}, "notes": ["These values belong to the calculated collinear order, which may well not be the real one, and another order would have others.", "In the calculated order, spins are opposed in half of the V–V pairs at 3.00 Å. The real crystal's pattern can be another.", "A mean splitting is over a k-mesh with points where symmetry allows no splitting, which in our tests made it typically 5% too low, and can hide most of a small one.", "The remaining notes are on the crystal's structure and ground state.", "r²SCAN+U can choose the wrong magnetic order, or give one to a crystal that really has none.", "A U can give moments to a compound with one d electron that really has none, as it does the metal SrVO₃, and VO₂, whose ions really pair."], "caution": "Some of these results are doubtful; see the notes after them.", "values": {"is_altermagnet": true, "largest_spin_moment_within_a_sphere_μB": 0.81, "wave_type": "d", "mean_splitting_in_the_top_1_eV_of_filled_states_eV": 0.012, "mean_splitting_in_the_bottom_1_eV_of_empty_states_eV": 0.007, "largest_splitting_in_those_filled_states_eV": 0.056, "is_clearly_below_other_sorts_of_order": false, "best_other_order_less_best_altermagnet_meV_per_magnetic_atom": 0.5}, "structure": {"cell": {"a": 5.943, "c": 8.365}, "sites": [["Zn", "4a", 0, 0.2468, 0], ["Zn", "4c", 0.2524, 0.2524, 0.375], ["V", "4b", 0.5, 0.2437, 0], ["O", "8d", 0.0264, 0.269, 0.7501], ["O", "8d", 0.2695, 0.486, 0.9828]], "relaxed_in": "r²SCAN+U (U = 1 eV on V)", "starting_structure": "a calculated one from the Alexandria database"}, "ground_state": {"method": "r²SCAN+U", "program": "dft", "energy_above_hull_meV_per_atom": 19, "magnetic_order": "antiferromagnetic"}, "notes_on_the_results": {"notes": ["It is an altermagnet, of d-wave type. No translation or inversion takes one spin's atoms to the other's, but a twofold rotation does. So the two spins' bands are split, with a sign that changes across two surfaces through Γ. Of the orders that were searched, the best that isn't an altermagnet lies within 0.5 meV per V of it, which is too close to rank. That compares the best order of each sort on the structure and k-points of the search's rougher runs, and so leaves out what each gains by relaxing. An order that alternates from cell to cell is no altermagnet. For each of the 5 distinct ways to double the cell, the one that is most like this order was also run, with no atom moved from this order's own relaxed structure. The lowest of those, which alternates across the (100) planes, lies 1 meV per V higher. The energy that is given for the best other order counts the lowest of the doubled cells too.", "The splittings leave out spin–orbit coupling, and are between each band and the same band of the other spin at its k-point. The largest splitting found in the top 1 eV of the filled states is 0.056 eV, between −0.15 and −0.10 eV from the valence top, at a point near k = (0.36, 0.36, 0.2). Bands are paired in order of energy, which understates a splitting where they cross. Here k is in the reciprocal axes of the conventional cell."]}, "run_times": {"this_property": ["r²SCAN+U single point, 6 runs (spin-polarised): from 29 s (28 atoms, 64 k-points) to 87 s (56 atoms, 32 k-points) on 16 vCPUs (AMD EPYC), summing to 4.8 min."]}}